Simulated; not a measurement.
{"formula": "RhTeI", "space_group": "C2/m", "property": "refractive index and optical absorption", "method": {"name": "r²SCAN+rVV10 by independent particles, moved to HSE06's gap, without excitons, local fields, phonons or spin–orbit coupling", "program": "dft", "known_error": "In our tests on 54 crystals with direct gaps over 1.2 eV, it missed the refractive index measured below the gap by 3% on average, while Abbe numbers were about a quarter too high, and absorption near the edge was often only half the measured."}, "notes": ["Local fields would lower the index and the absorption most for light polarised perpendicular to its layers. In our tests on four layered semiconductors, that index less the one within the layers was 0.2 to 0.6 too high, so a large birefringence may be half the real one, and a small one many times too small or of the wrong sign. If p, d or f levels of Te and I form a band edge, spin–orbit coupling mixes them, which can brighten a weak or forbidden transition, though not one that parity forbids, and can shrink the spread between polarisations.", "The onsets share the error of HSE06's gap. In our tests on 13 compounds of Ru, Rh or Os without moments, to which it gave under 2.3 eV, HSE06's gap was always wider than the measured one, by 0.35 eV on average.", "Coordinates of k are in the reciprocal axes of the conventional cell.", "The remaining notes are on the crystal's structure and ground state.", "With spin–orbit coupling a gap in r²SCAN+rVV10 is usually too narrow, so it needn't be nearer the real one than the gap without."], "caution": "Some of these results are doubtful; see the notes after them.", "structure": {"cell": {"a": 14.198, "b": 3.867, "c": 6.964, "beta": 118.83}, "sites": [["Rh", "4i", 0.2505, 0, 0.2439], ["Te", "4i", 0.3549, 0, 0.0244], ["I", "4i", 0.1252, 0, 0.4522]], "relaxed_in": "r²SCAN+rVV10", "starting_structure": "a calculated one, made by putting other elements into a structure from the Materials Project or the Crystallography Open Database and relaxing it with the learned potential PET-OMat"}, "values": {"refractive_index_at_long_wavelengths": 3.56, "electronic_permittivity": 12.7, "refractive_index_at_589_nm": 4.62, "refractive_index_at_589_nm_by_polarisation": {"nearly perpendicular to the bc plane": 3.57, "at 3° from c": 5.0, "along b": 5.17}, "birefringence_at_long_wavelengths": 0.524, "birefringence_at_589_nm": 1.597, "abbe_number": null, "onset_of_direct_absorption_at_1_per_μm_eV": 1.4, "onset_above_band_gap_eV": 0.38, "onset_of_direct_absorption_at_10_per_μm_eV": 1.75, "direct_absorption_at_589_nm_per_μm": 37, "efficiency_of_an_ideal_solar_cell_0.5_μm_thick_by_direct_absorption_percent": 21.9}, "ground_state": {"method": "r²SCAN+rVV10", "program": "dft", "energy_above_hull_meV_per_atom": 8, "magnetic_order": "none"}, "notes_on_the_results": {"notes": ["Every transition is moved up by 0.55 eV, which makes the least direct gap 1.32 eV, as in HSE06. The band gap in HSE06 is 1.02 eV, and without phonons nothing is absorbed between the two.", "The transition across r²SCAN+rVV10's least direct gap, at the zone-boundary point k = (1, 0, −0.5), is forbidden or nearly so: its Kane energy 2|p|²/m is under 0.01 eV. The first transition at that point whose mean Kane energy is 1 eV or more lies 0.60 eV higher.", "Some polarisation reaches 1 per μm at 1.36 eV, and at 1.45 eV all of them do, a spread of 0.09 eV. The first polarisation lies at 3° from a and the last along b, 90° apart.", "Up to 8 eV, the mean ε₂, smoothed by 0.1 eV, has peaks of 17 at 2.2 eV and 6.7 at 6.4 eV.", "Light of 589 nm lies above the direct gap, so the index there is the real part of a complex one, which we haven't tested and which can change fast with the wavelength. The mean index doesn't rise from 656 nm to 486, where it is 4.68 and 3.67, so it has no Abbe number.", "Sunlight (AM1.5G) offers 47.4 mA/cm² above the band gap of 1.02 eV, of which a film 500 nm thick on a mirror, with no reflection at its front, absorbs 33.2 by direct transitions. With only the radiative loss of a perfect absorber with that gap, a film's efficiency would be 21.9%. With so indirect a gap a real film also absorbs with a phonon's help, as silicon does, and could be far more efficient.", "Spin–orbit coupling, which is left out, narrows the least direct gap by 0.10 eV, and may move the onsets by as much.", "The remaining notes are on the crystal's structure and ground state.", "The crystal lies 8 meV per atom above another structure of this formula, one from our own calculations in space group F-43m.", "In our tests on compounds of Rh, Ir, Pd, Pt or Au with oxygen or a halogen, so narrow a gap in r²SCAN+rVV10 was typically 45 to 65% narrower than HSE06's, which may itself be too wide."]}, "run_times": {"this_property": ["HSE06 single point with band energies (6 atoms, 108 k-points, bands at 8 k-points): 22 s on 16 vCPUs (AMD EPYC).", "HSE06 single point (6 atoms, 108 k-points): 18 s on 16 vCPUs (AMD EPYC).", "r²SCAN+rVV10 single point with independent-particle optics (6 atoms, 200 k-points, 100-point k-mesh for the optics, 91 bands, k·p interpolation between the k-points): 34 s on 4 vCPUs (AMD EPYC).", "r²SCAN+rVV10 single point with independent-particle optics (6 atoms, 200 k-points, 1 k-point for the optics, 20 empty bands): 19 s on 4 vCPUs (AMD EPYC).", "Together these used 14 vCPU-minutes."]}}